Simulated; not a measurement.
{"formula": "Rb2ZrF6", "space_group": "P-3m1", "property": "band gap", "method": {"name": "HSE06, without phonons or spin–orbit coupling, but for the values that name the coupling", "program": "dft"}, "notes": ["Coordinates of k are in the reciprocal axes of the conventional cell."], "structure": {"cell": {"a": 6.124, "c": 4.766}, "sites": [["Rb", "2d", "1/3", "2/3", 0.3019], ["Zr", "1a", 0, 0, 0], ["F", "6i", 0.1592, 0.8408, 0.7691]], "relaxed_in": "r²SCAN", "starting_structure": "a measured one from the Crystallography Open Database"}, "values": {"band_gap_eV": 9.14, "gap_type": "direct", "valence_top_at": "Γ", "conduction_bottom_at": "Γ", "least_direct_gap_eV": 9.14, "band_gap_with_spin_orbit_eV": 9.13}, "ground_state": {"method": "r²SCAN", "program": "dft", "energy_above_hull_meV_per_atom": 0, "band_gap_eV": 7.61, "magnetic_order": "none"}, "notes_on_the_results": {"notes": ["The valence bands are as high at a point near k = (0, 0.26, 0.33), to within 0.01 eV.", "The gap with spin–orbit coupling is HSE06's, less the 0.01 eV that the coupling takes from the gap in r²SCAN on this structure."], "on_the_method": {"known_error": "In our tests on 19 halides to which it gave over 6 eV, HSE06 was 2 eV narrower than the measured gap on average."}}, "run_times": {"this_property": ["HSE06 single point with band energies (9 atoms, 36 k-points, bands at 3 k-points): 12 s on 16 vCPUs (AMD EPYC).", "r²SCAN+SOC single point with band energies (9 atoms, 80 k-points, with a search for the band edges over many further k-points): 6 s on 16 vCPUs (AMD EPYC).", "Together these used 4.8 vCPU-minutes.", "Of these, the runs added for a study of the band edges with spin–orbit coupling (methods run: r²SCAN+SOC) used 96 vCPU-seconds.", "A calculation may also rest on runs that weren't added for it."]}}